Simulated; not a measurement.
{"material": "amorphous Mg₀.₉Ga₀.₁O₁.₀₅ on GaN", "family": "amorphous insulators on GaN and silicon carbide", "design": {"channel": "GaN", "host": "Mg", "guest": "Ga", "share": 0.1, "nitrogen": 0}, "what": "one cell of amorphous Mg₀.₉Ga₀.₁O₁.₀₅", "formula": "Ga6Mg58O67", "method": "Quenched from the melt with the learned potential PET-MAD, which also gave the vibrations, and relaxed with its cell in r²SCAN (our DFT code). The gap with vibrations is from one snapshot, so its difference from the gap at rest is noisy. A gap is at Γ. It passes over one filled level for every 20 anions, and up to as many empty ones that are spread over fewer than ten atoms. The optical permittivity is from r²SCAN in VASP.", "check_against_measurements": {"summary": "Barriers for holes were compared with 18 photoemission values from three groups, mostly of simple oxides on GaN. A change of insulator within one group's values was 0.63 eV off, against 1.03 eV for predicting no change, but among the metal oxides alone it was hardly better than predicting no change. Barriers for electrons failed the same check (1.6 eV off, no better than no change), and oxynitrides, the interface's own dipole and the other properties are unchecked.", "properties": {"barrier for holes": {"bar": "missed, with an error in a change of 0.63 eV, where 0.5 was allowed and predicting no change gives 1.03", "least_change_taken_as_resolved": "0.65 eV"}}, "failed": {"barrier for electrons": "an error in a change of 1.63 eV, against a bar of 0.50 and 1.60 for predicting no change"}}, "known_limit": "Against 12 measured cases on GaN and SiC, ten of this method's conduction edges were within about 0.8 eV, as often high as low. MgO's was about 3 eV too low, and that of an oxide of Al and Ti 1.5 eV too high. So a change in the barrier for electrons between insulators was no better than predicting none.", "caveats": ["By our own rule, a cell is partly crystallised if its cations' strongest Bragg peak is over half a perfect crystal's. Glassy ones have 0.15 to 0.4 of it, and some lie between.", "The hybrid's gaps of these glasses can miss those of real films by about 2 eV either way. Silica's is 9.9 eV against a measured 8.9 (Afanas'ev and Stesmans, 2000), and MgO's barriers on GaN are 2.3 eV for holes and 0.1 for electrons, against a measured 1.2 and 2.8 (Supardan and colleagues, 2019)."], "quench_ps": 13.8, "partly_crystallised": false, "density_g_cm3": 3.124, "optical_permittivity_zz": 2.948, "gap_ev": {"r2scan": 3.057, "hse06": 4.043, "dielectric_dependent_pbe0": 5.617, "dielectric_dependent_pbe0_with_vibrations": 5.536}, "cations": {"Ga": {"anions_around": 4.0, "median_bond_angstrom": 1.854}, "Mg": {"anions_around": 4.483, "median_bond_angstrom": 2.015}}, "largest_force_left_ev_angstrom": 0.03, "structure_from_learned_potential": {"lattice_angstrom": [[11.604, 0.0, 0.0], [0.0, 11.604, 0.0], [0.0, 0.0, 11.604]], "sites_fractional": [["Mg", 0.1353, 0.8712, 0.5538], ["O", 0.9223, 0.6168, 0.3546], ["O", 0.1911, 0.6965, 0.2165], ["Mg", 0.7594, 0.882, 0.2604], ["Mg", 0.9925, 0.8981, 0.7913], ["Mg", 0.3739, 0.1181, 0.8701], ["O", 0.3135, 0.9607, 0.8895], ["O", 0.7027, 0.7209, 0.2664], ["Mg", 0.4113, 0.3002, 0.599], ["O", 0.7799, 0.0054, 0.9105], ["Ga", 0.9031, 0.5424, 0.043], ["Mg", 0.6599, 0.845, 0.5039], ["O", 0.2273, 0.762, 0.9865], ["Ga", 0.5038, 0.8297, 0.6947], ["Mg", 0.1742, 0.926, 0.9741], ["O", 0.7913, 0.9271, 0.4276], ["Mg", 0.8375, 0.3042, 0.0704], ["Mg", 0.2402, 0.4317, 0.4384], ["O", 0.6755, 0.1047, 0.7003], ["Mg", 0.743, 0.1138, 0.4847], ["Mg", 0.4558, 0.8927, 0.9517], ["Mg", 0.9306, 0.016, 0.3553], ["O", 0.8884, 0.43, 0.9314], ["Mg", 0.7422, 0.7048, 0.6898], ["O", 0.0364, 0.8778, 0.396], ["O", 0.0957, 0.5944, 0.8752], ["Mg", 0.7081, 0.3842, 0.283], ["O", 0.425, 0.3234, 0.0338], ["O", 0.0326, 0.54, 0.1308], ["O", 0.6559, 0.2647, 0.5196], ["O", 0.0086, 0.2555, 0.6902], ["O", 0.3116, 0.4394, 0.2789], ["O", 0.9208, 0.9634, 0.6541], ["O", 0.7833, 0.4082, 0.663], ["O", 0.5171, 0.8936, 0.4258], ["Mg", 0.6924, 0.2667, 0.684], ["O", 0.4482, 0.6703, 0.2954], ["Mg", 0.0649, 0.7135, 0.3396], ["Mg", 0.2732, 0.7674, 0.8147], ["Mg", 0.707, 0.6182, 0.1309], ["Mg", 0.7539, 0.4572, 0.8263], ["O", 0.6524, 0.1091, 0.344], ["Ga", 0.27, 0.8058, 0.1368], ["Mg", 0.5105, 0.0985, 0.6527], ["O", 0.2108, 0.1422, 0.8055], ["O", 0.0711, 0.3481, 0.2618], ["O", 0.2563, 0.4887, 0.0414], ["O", 0.3681, 0.5529, 0.4799], ["O", 0.8844, 0.7632, 0.7818], ["Mg", 0.2935, 0.6137, 0.3223], ["O", 0.2819, 0.8024, 0.489], ["Mg", 0.9447, 0.465, 0.2722], ["Mg", 0.5353, 0.1879, 0.0697], ["O", 0.0323, 0.9909, 0.926], ["Mg", 0.2434, 0.9961, 0.7278], ["Mg", 0.3713, 0.9557, 0.4874], ["O", 0.1695, 0.0426, 0.5727], ["O", 0.8609, 0.0009, 0.1916], ["Mg", 0.4019, 0.3106, 0.2135], ["O", 0.2987, 0.027, 0.3496], ["O", 0.43, 0.1563, 0.5064], ["Mg", 0.139, 0.6284, 0.0332], ["O", 0.4089, 0.8763, 0.1265], ["O", 0.6913, 0.6144, 0.8224], ["Mg", 0.2215, 0.6564, 0.5534], ["O", 0.1924, 0.3704, 0.8459], ["O", 0.5223, 0.7084, 0.5916], ["O", 0.9049, 0.1412, 0.4756], ["Mg", 0.0908, 0.1529, 0.9228], ["Mg", 0.1792, 0.2688, 0.7039], ["O", 0.1859, 0.9455, 0.1446], ["O", 0.4133, 0.9593, 0.6593], ["Mg", 0.7707, 0.7504, 0.9099], ["Mg", 0.4395, 0.7413, 0.4477], ["O", 0.5173, 0.4268, 0.6426], ["Mg", 0.0269, 0.6688, 0.7353], ["O", 0.1489, 0.5741, 0.4167], ["Mg", 0.0315, 0.4434, 0.8337], ["Mg", 0.6596, 0.4323, 0.5462], ["Mg", 0.4322, 0.5736, 0.645], ["Mg", 0.9987, 0.5628, 0.5046], ["Mg", 0.904, 0.0382, 0.0268], ["Mg", 0.9067, 0.8358, 0.5257], ["O", 0.6615, 0.8605, 0.68], ["O", 0.5267, 0.0662, 0.9501], ["O", 0.4502, 0.1463, 0.2085], ["O", 0.0445, 0.72, 0.568], ["Mg", 0.5364, 0.7672, 0.1806], ["O", 0.7782, 0.713, 0.527], ["O", 0.9677, 0.1989, 0.0335], ["O", 0.5404, 0.3584, 0.2952], ["Ga", 0.7681, 0.6401, 0.3857], ["Mg", 0.7702, 0.9728, 0.7406], ["O", 0.2782, 0.6253, 0.707], ["Mg", 0.5321, 0.0044, 0.2948], ["Mg", 0.5463, 0.2214, 0.3976], ["Mg", 0.7538, 0.1323, 0.2156], ["O", 0.004, 0.5042, 0.6734], ["Mg", 0.5477, 0.6589, 0.9059], ["Mg", 0.1695, 0.455, 0.1879], ["O", 0.2466, 0.3057, 0.5485], ["Mg", 0.0734, 0.2074, 0.167], ["O", 0.4336, 0.5159, 0.8685], ["O", 0.6229, 0.9271, 0.1802], ["O", 0.0645, 0.1175, 0.3081], ["O", 0.8356, 0.6807, 0.0416], ["O", 0.6599, 0.3151, 0.8445], ["O", 0.7035, 0.1903, 0.0631], ["O", 0.4423, 0.7703, 0.8264], ["O", 0.148, 0.852, 0.7374], ["Mg", 0.4326, 0.4996, 0.0375], ["Ga", 0.9311, 0.3714, 0.6137], ["Ga", 0.2655, 0.3334, 0.9861], ["O", 0.6729, 0.5123, 0.3995], ["Mg", 0.4955, 0.5144, 0.3523], ["O", 0.9464, 0.4019, 0.4598], ["O", 0.2116, 0.2037, 0.0587], ["Mg", 0.2599, 0.5291, 0.842], ["Mg", 0.0028, 0.1021, 0.604], ["O", 0.6184, 0.8117, 0.9643], ["O", 0.8362, 0.2766, 0.2543], ["O", 0.5488, 0.6109, 0.0767], ["O", 0.4379, 0.2235, 0.7501], ["Mg", 0.1466, 0.9732, 0.3084], ["Mg", 0.9674, 0.255, 0.3689], ["O", 0.7972, 0.4733, 0.1572], ["Mg", 0.6772, 0.1485, 0.8889], ["Mg", 0.2532, 0.1493, 0.4659], ["Mg", 0.66, 0.9607, 0.0229], ["Mg", 0.5044, 0.3721, 0.8107], ["Mg", 0.3246, 0.0413, 0.1783]]}, "structure_after_r2scan": {"lattice_angstrom": [[11.569, 0.123, -0.098], [0.123, 11.747, 0.045], [-0.098, 0.045, 11.347]], "sites_fractional": [["Mg", 0.1437, 0.8315, 0.5559], ["O", 0.9178, 0.6206, 0.3567], ["O", 0.183, 0.7185, 0.2162], ["Mg", 0.7833, 0.8724, 0.2409], ["Mg", 0.9932, 0.8944, 0.7853], ["Mg", 0.3907, 0.1204, 0.8786], ["O", 0.3294, 0.968, 0.8758], ["O", 0.6981, 0.7259, 0.2535], ["Mg", 0.3939, 0.3532, 0.5585], ["O", 0.7842, 0.026, 0.8979], ["Ga", 0.9144, 0.5388, 0.0372], ["Mg", 0.6695, 0.8591, 0.4907], ["O", 0.218, 0.7818, 0.98], ["Ga", 0.5058, 0.8329, 0.6919], ["Mg", 0.184, 0.9693, 0.9601], ["O", 0.8083, 0.9059, 0.411], ["Mg", 0.8377, 0.3028, 0.0904], ["Mg", 0.1672, 0.4036, 0.4079], ["O", 0.6628, 0.1237, 0.656], ["Mg", 0.7369, 0.1537, 0.494], ["Mg", 0.4622, 0.8906, 0.9532], ["Mg", 0.9315, 0.0162, 0.3729], ["O", 0.8906, 0.4265, 0.9287], ["Mg", 0.7189, 0.7082, 0.6854], ["O", 0.0523, 0.8777, 0.4071], ["O", 0.0846, 0.5931, 0.8876], ["Mg", 0.7048, 0.3711, 0.3053], ["O", 0.4225, 0.3037, 0.9976], ["O", 0.042, 0.538, 0.134], ["O", 0.6563, 0.3039, 0.4737], ["O", 0.0068, 0.2516, 0.7244], ["O", 0.3009, 0.4329, 0.2861], ["O", 0.9172, 0.9663, 0.6505], ["O", 0.7782, 0.403, 0.6592], ["O", 0.5219, 0.8613, 0.4038], ["Mg", 0.655, 0.2886, 0.6711], ["O", 0.4347, 0.6479, 0.2966], ["Mg", 0.0615, 0.7156, 0.3438], ["Mg", 0.2703, 0.7646, 0.8132], ["Mg", 0.7118, 0.6061, 0.1319], ["Mg", 0.7487, 0.4515, 0.8261], ["O", 0.6509, 0.0969, 0.3631], ["Ga", 0.265, 0.8196, 0.1296], ["Mg", 0.4879, 0.1155, 0.6268], ["O", 0.2144, 0.1596, 0.8921], ["O", 0.0662, 0.3523, 0.2732], ["O", 0.2694, 0.5139, 0.0429], ["O", 0.3932, 0.5284, 0.501], ["O", 0.8813, 0.7647, 0.7795], ["Mg", 0.2766, 0.603, 0.3075], ["O", 0.2934, 0.7692, 0.4966], ["Mg", 0.9501, 0.4771, 0.2712], ["Mg", 0.5419, 0.1921, 0.0799], ["O", 0.0286, 0.0031, 0.908], ["Mg", 0.2638, 0.9889, 0.7166], ["Mg", 0.3746, 0.9119, 0.4682], ["O", 0.1779, 0.0965, 0.6184], ["O", 0.8889, 0.9979, 0.1942], ["Mg", 0.3741, 0.2993, 0.205], ["O", 0.2934, 0.0156, 0.3659], ["O", 0.4226, 0.1978, 0.4881], ["Mg", 0.1432, 0.64, 0.0432], ["O", 0.4163, 0.8712, 0.1362], ["O", 0.6931, 0.6119, 0.8239], ["Mg", 0.247, 0.614, 0.5545], ["O", 0.1981, 0.3756, 0.8387], ["O", 0.5353, 0.694, 0.6149], ["O", 0.9017, 0.147, 0.4904], ["Mg", 0.041, 0.1705, 0.8842], ["Mg", 0.2087, 0.2503, 0.705], ["O", 0.1956, 0.9684, 0.1376], ["O", 0.4165, 0.9587, 0.6325], ["Mg", 0.7755, 0.7413, 0.9088], ["Mg", 0.4543, 0.6976, 0.4593], ["O", 0.5283, 0.4124, 0.6553], ["Mg", 0.0101, 0.6569, 0.7427], ["O", 0.1452, 0.5725, 0.4187], ["Mg", 0.0366, 0.4397, 0.8364], ["Mg", 0.6545, 0.4568, 0.542], ["Mg", 0.4471, 0.5662, 0.6883], ["Mg", 0.9939, 0.5626, 0.5128], ["Mg", 0.9121, 0.0424, 0.0273], ["Mg", 0.9054, 0.8291, 0.5364], ["O", 0.6586, 0.8739, 0.6698], ["O", 0.5377, 0.0705, 0.9512], ["O", 0.4524, 0.1404, 0.2154], ["O", 0.0313, 0.713, 0.5768], ["Mg", 0.5274, 0.7406, 0.1959], ["O", 0.7691, 0.7116, 0.5261], ["O", 0.9725, 0.2027, 0.0383], ["O", 0.5332, 0.3532, 0.2529], ["Ga", 0.761, 0.646, 0.3806], ["Mg", 0.7625, 0.9936, 0.7248], ["O", 0.2783, 0.6193, 0.72], ["Mg", 0.5533, 0.9889, 0.2906], ["Mg", 0.538, 0.2197, 0.3704], ["Mg", 0.7511, 0.1113, 0.2189], ["O", 0.9949, 0.5006, 0.6804], ["Mg", 0.5511, 0.6593, 0.9085], ["Mg", 0.1738, 0.4289, 0.1608], ["O", 0.2268, 0.3178, 0.5419], ["Mg", 0.076, 0.208, 0.1783], ["O", 0.4441, 0.5167, 0.8643], ["O", 0.6589, 0.9624, 0.1692], ["O", 0.0708, 0.1231, 0.328], ["O", 0.8402, 0.6743, 0.0465], ["O", 0.6512, 0.3143, 0.8436], ["O", 0.7081, 0.1964, 0.0694], ["O", 0.4418, 0.7725, 0.8249], ["O", 0.1568, 0.8622, 0.7267], ["Mg", 0.4377, 0.4922, 0.037], ["Ga", 0.9303, 0.3656, 0.6267], ["Ga", 0.2596, 0.2937, 0.9655], ["O", 0.6628, 0.523, 0.3855], ["Mg", 0.4769, 0.4907, 0.3375], ["O", 0.9629, 0.3981, 0.4711], ["O", 0.2232, 0.269, 0.1195], ["Mg", 0.2592, 0.5287, 0.8625], ["Mg", 0.0047, 0.1054, 0.6183], ["O", 0.6261, 0.815, 0.9561], ["O", 0.8286, 0.2587, 0.2661], ["O", 0.5512, 0.608, 0.0769], ["O", 0.4023, 0.2202, 0.7404], ["Mg", 0.1413, 0.976, 0.3045], ["Mg", 0.961, 0.2546, 0.377], ["O", 0.8093, 0.4659, 0.1609], ["Mg", 0.6853, 0.1643, 0.9007], ["Mg", 0.2535, 0.1532, 0.472], ["Mg", 0.6679, 0.9643, 0.0038], ["Mg", 0.4865, 0.3556, 0.8233], ["Mg", 0.3384, 0.0292, 0.1997]]}, "run_times": ["r²SCAN and HSE06 on the channel's crystal in our DFT code (4 atoms): 11 s on 16 vCPUs (Intel Xeon).", "melt, quench and vibrations of the glass with PET-MAD, 6 runs (131 atoms): 2,876 to 3,607 s each on 4 vCPUs (AMD EPYC).", "r²SCAN relaxation of the glass in our DFT code, 6 runs (131 atoms): 133 to 671 s each on 16 vCPUs (AMD EPYC, Intel Xeon).", "levels of the glass in our DFT code, once with HSE06 and twice with dielectric-dependent PBE0, 6 runs (131 atoms): 381 to 1,175 s each on 16 vCPUs (AMD EPYC).", "melt and quench of the insulator on the channel with PET-MAD, 10 runs (308 atoms): 598 to 1,970 s each on 16 vCPUs (AMD EPYC, Intel Xeon).", "r²SCAN relaxation of the stack in our DFT code, 10 runs (398 atoms): 412 to 1,269 s each on 16 vCPUs (Intel Xeon)."]}